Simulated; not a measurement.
{"formula": "MgAg9In2", "space_group": "P4/mmm", "property": "plasma frequency and Fermi velocity", "method": {"name": "r²SCAN", "program": "The DFT code and BoltzTraP2 26.3.1", "known_error": "In our tests on 28 metals, its plasma frequencies missed the measured ones by 13% in the median and were mostly too high, most of all in the magnets Fe and FeSn, at 1.7 and 2.6 times the measured."}, "notes": ["BoltzTraP2 interpolated the bands from 11616 irreducible k-points. The sums over the Fermi surface are at 300 K, without spin–orbit coupling. The plasma frequency is Drude's, unscreened. All electrons are taken to have one mean free path λ, which isn't calculated. Correlations that make electrons heavier are left out."], "structure": {"cell": {"a": 4.194, "c": 12.316}, "sites": [["Mg", "1a", 0, 0, 0], ["Ag", "1c", 0.5, 0.5, 0], ["Ag", "2e", 0, 0.5, 0.5], ["Ag", "2h", 0.5, 0.5, 0.3311], ["Ag", "4i", 0, 0.5, 0.1625], ["In", "2g", 0, 0, 0.3316]], "relaxed_in": "r²SCAN", "starting_structure": "a calculated one from the Alexandria database"}, "values": {"plasma_frequency_eV": 7.3, "rms_fermi_velocity_1e5_m_per_s": 11.6, "resistivity_times_mean_free_path_1e-16_ohm_m2": 11.2, "lowest_plasma_frequency_eV": 6.36, "highest_plasma_frequency_eV": 7.73, "resistivity_times_mean_free_path_along_best_axis_1e-16_ohm_m2": 10.2, "resistivity_times_mean_free_path_along_worst_axis_1e-16_ohm_m2": 13.8}, "ground_state": {"method": "r²SCAN", "program": "dft", "energy_above_hull_meV_per_atom": 7, "magnetic_order": "none"}, "notes_on_the_results": {"notes": ["The plasma frequency is 7.73 eV in the ab plane and 6.36 along c, with a root mean square of 7.30. On their own k-mesh, these sums have 0.27 states per eV and atom at the Fermi level.", "The resistivity times λ is 10.2 × 10⁻¹⁶ Ω m² in the ab plane and 13.8 along c, with a harmonic mean of 11.2."]}, "run_times": {"this_property": ["r²SCAN single point with band energies (12 atoms, 196 k-points, bands at 45 k-points): 15 s on 4 vCPUs (AMD EPYC).", "r²SCAN single point with band energies, 34 runs (12 atoms, 196 k-points): from 9 s (bands at 105 k-points) to 44 s (bands at 704 k-points) on 16 vCPUs, summing to 14 min.", "BoltzTraP2, band interpolation and Boltzmann transport, 5 runs (12 atoms, 7 bands): from 14 s (45 irreducible k-points) to 26 s (1,598 irreducible k-points) on 4 vCPUs (Intel Xeon), summing to 87 s.", "BoltzTraP2, band interpolation and Boltzmann transport, 2 runs (12 atoms, 7 bands): 90 s (4,224 irreducible k-points) and 10 min (11,616 irreducible k-points) on 32 vCPUs (Intel Xeon).", "Together these used 10 vCPU-hours."]}}